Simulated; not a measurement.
{"formula": "CeAcVN4", "space_group": "Cmcm", "property": "Bader charges", "method": {"name": "r²SCAN, with Bader's analysis of the density", "program": "our DFT code", "known_error": "In our tests on over 100 crystals, our DFT code's and VASP's mean charges of an element differed by 0.01 e in the median, and by about 0.3 e at most, in perchlorates, where our DFT code's match a calculation with all the electrons."}, "notes": ["Sites are numbered by element in the order of the structure's list, and are given only where an element's atoms differ by 0.05 e or more.", "A Bader charge is not an oxidation state: in a salt it's usually smaller, and in an alloy it also counts how the atoms share the space.", "Our own script averages the atoms' charges, and gives any maximum of the density on a bond between two like atoms of a non-metal or metalloid to those atoms.", "Electrons between the atoms, as in an electride, count as an atom's unless the density has a maximum there.", "The values leave out spin–orbit coupling.", "The remaining notes are on the crystal's structure and ground state.", "r²SCAN leaves the 4f electron of trivalent Ce at the Fermi level, which can make an insulator a metal. A partly filled 4f shell has several states in r²SCAN, and a calculation can end in one that is up to 0.1 eV per atom above the lowest."], "caution": "The crystal's structure or ground state is in some doubt; see the notes after the results.", "values": {"mean_charges_e": {"Ce": 2.02, "Ac": 2.07, "V": 1.97, "N": -1.52}, "charges_of_unlike_sites_e": {"N1": -1.5, "N2": -1.55, "N3": -1.51}, "mean_basin_volumes_Å3": {"Ce": 17.1, "Ac": 20.3, "V": 7.0, "N": 13.3}}, "structure": {"cell": {"a": 5.416, "b": 13.111, "c": 5.501}, "sites": [["Ce", "4c", 0, 0.1063, 0.25], ["Ac", "4c", 0, 0.3913, 0.25], ["V", "4c", 0, 0.7295, 0.25], ["N", "4c", 0, 0.5948, 0.25], ["N", "4c", 0, 0.9457, 0.25], ["N", "8d", 0.25, 0.25, 0]], "relaxed_in": "r²SCAN", "starting_structure": "a calculated one from the Alexandria database"}, "ground_state": {"method": "r²SCAN", "program": "our DFT code", "energy_above_hull_meV_per_atom": 41, "magnetic_order": "none"}, "notes_on_the_results": {"notes": ["The remaining notes are on the crystal's structure and ground state.", "The ground state's bands, in r²SCAN, touch or overlap only slightly, and that functional can close a real gap."]}, "run_times": {"this_property": ["Our DFT code, r²SCAN single point with Bader charges (14 atoms, 480 k-points): 70 s on 16 vCPUs (Intel Xeon)."]}}